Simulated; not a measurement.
{"formula": "SmNiGe3", "space_group": "Cmmm", "property": "relaxed structure and formation energy", "method": {"name": "r²SCAN", "program": "our DFT code", "known_error": "On compounds of trivalent lanthanides with 4f in the core in our tests, it missed measured volumes by 1.5% and five formation enthalpies by 0.1 eV per atom on average. Its competing phases and elements may have used one too. Put on one zero, their energies agreed within 0.13 meV per atom in nine of ten, but about one magnetic run in fifty ended in another state."}, "notes": ["A learned potential took the relaxation's first steps, and DFT finished it. No distortion of lower symmetry was looked for, except any that an order of spins or orbitals brings, so the crystal may be unstable against one.", "The hull is built from a list of measured and predicted phases of these elements, in the same method. Most of those were relaxed by a learned potential and then loosely by DFT, which in a few left the potential's cell as it was.", "The states at the Fermi level are averaged over about 0.1 eV.", "A label such as Ge1 counts that element's sites, in the structure's order.", "Sm is calculated as trivalent, with its 4f electrons held in the core, so their moment and levels are left out. Its PAW file is pslibrary's, regenerated with an added f projector that was set by agreement with VASP.", "Holding 4f in the core leaves false steps in formation energy from one lanthanide to the next. The energy above the hull mostly cancels these steps. A frozen 4f shell overstates the lanthanides' contraction."], "structure": {"cell": {"a": 4.104, "b": 21.598, "c": 4.127}, "sites": [["Sm", "4i", 0, 0.1683, 0], ["Ni", "4j", 0, 0.3909, 0.5], ["Ge", "4i", 0, 0.4431, 0], ["Ge", "4j", 0, 0.057, 0.5], ["Ge", "4j", 0, 0.2839, 0.5]], "relaxed_in": "r²SCAN", "before_relaxation": {"source": "a calculated one from the Materials Project", "space_group": "Cmmm", "cell": {"a": 4.101, "b": 21.6, "c": 4.133}, "sites": [["Sm", "4i", 0, 0.1685, 0], ["Ni", "4j", 0, 0.3911, 0.5], ["Ge", "4i", 0, 0.443, 0], ["Ge", "4j", 0, 0.057, 0.5], ["Ge", "4j", 0, 0.2841, 0.5]]}}, "values": {"formation_energy_eV_per_atom": -0.634, "energy_above_hull_meV_per_atom": 0, "band_gap_eV": 0.0, "states_at_fermi_level_per_eV_per_atom": 0.26, "unenhanced_sommerfeld_coefficient_mJ_per_K2_per_mol_of_atoms": 0.6, "density_g_per_cm3": 7.75, "volume_Å3_per_atom": 18.29, "magnetic_order_without_4f_moments": "none", "dimensions_of_bonding": 3, "is_polar": false, "nearest_neighbours_Å": {"Ni–Ge": 2.31, "Sm–Ge": 3.09}, "neighbours": {"Sm": "10 Ge at 3.09 to 3.24 Å and 4 Ni at 3.18 Å", "Ni": "5 Ge (1 at 2.31, 2 at 2.34 and 2 at 2.35 Å) and 4 Sm at 3.18 Å", "Ge1": "2 Ni at 2.35 Å, 1 Ge at 2.46 Å and 2 Sm at 3.16 Å [4 more Ge at 2.91 Å]", "Ge2": "2 Ni at 2.34 Å, 1 Ge at 2.46 Å and 2 Sm at 3.17 Å [4 more Ge at 2.91 Å]", "Ge3": "1 Ni at 2.31 Å, 2 Ge at 2.52 Å and 6 Sm (4 at 3.09 and 2 at 3.24 Å)"}, "lowest_mixture_of_other_formulas": [{"formula": "SmNiGe2", "space_group": "Cmcm", "share_of_atoms": 0.8, "formation_energy_eV_per_atom": -0.787, "structure_is_from": "the Materials Project"}, {"formula": "Ge", "share_of_atoms": 0.2}], "energy_above_that_mixture_meV_per_atom": -4}, "notes_on_the_results": {"notes": ["The formation energy is relative to rhombohedral Sm, ferromagnetic fcc Ni and diamond Ge.", "Learned potentials relaxed some other structures of this formula and put them higher, and DFT didn't calculate them. The nearest is in space group I4mm, and is estimated to lie about 65 meV per atom higher.", "The relaxed crystal is itself among the listed phases, one from the Materials Project, and the Materials Project or the COD lists a sample in its space group.", "No lower state came from starting with parallel or opposed spins."]}, "run_times": {"relaxation_and_ground_state": ["The learned potential PET-OMat, first guess at the structure, which DFT may not use (10 atoms): 10 s on 4 vCPUs (AMD EPYC).", "Our DFT code, r²SCAN single point, 10 runs (10 atoms): from 13 s (270 k-points, light settings) to 39 s (243 k-points, spin-polarised, light settings) on 4 vCPUs (AMD EPYC), summing to 3.7 min.", "Our DFT code, r²SCAN single point, 4 runs (20 atoms, spin-polarised, light settings): from 18 s (135 k-points) to 35 s (144 k-points) on 16 vCPUs, summing to 92 s.", "Our DFT code, r²SCAN relaxation (10 atoms, 243 k-points, 6 steps): 14 s on 16 vCPUs (AMD EPYC).", "Our DFT code, r²SCAN single point with band energies (10 atoms, 240 k-points, bands at 254 k-points): 16 s on 16 vCPUs (AMD EPYC).", "Together these used 48 vCPU-minutes."]}}